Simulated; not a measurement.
{"formula": "Ba3Ru2IrO9", "space_group": "R-3m", "property": "Mössbauer parameters", "of": {"nucleus": "99Ru"}, "method": {"name": "r²SCAN", "program": "dft", "known_error": "In our tests its isomer shifts missed 11 measured ones by 0.06 mm/s on average, of a range of 1.9."}, "notes": ["The parameters are for atoms at rest. Velocities are for the γ ray of 89.4 keV. The coupling is eQVzz, for the excited level's tabulated quadrupole moment Q of +231 mb (Stone, IAEA, INDC(NDS)-0833, 2021).", "The hyperfine field rests on the calculated magnetic order, leaves out its orbital and dipolar parts, which can be as large, and isn't given as a value. In our tests on two oxides, with parallel spins, it was 0.9 and 2.9 times the measured one.", "The isomer shift is against Ru metal, from the density at the nucleus by a straight line that is fitted to the measured shifts of 11 sites. Four of those are complex ions, which we calculated in salts of our own choice. We haven't compared this nucleus's calculated couplings with measured ones.", "Spin–orbit coupling is left out, which can move the gradients at and beside Ir. In our tests it moved some heavy elements' by next to nothing, and Bi's in Bi₂Se₃ by over half.", "The gradients are those of the magnetic state, whose order, uneven filling of the orbitals or slight distortion can give a site a gradient or an asymmetry that the structure's symmetry forbids.", "The gradient at Ru depends on how its open d shell is filled, which spin–orbit coupling, left out here, can change. In our tests on four salts of Fe with nearly degenerate d orbitals, the splittings were mostly 1.6 to 3 times too large.", "The remaining notes are on the crystal's structure and ground state.", "Without a U, r²SCAN can turn an insulating oxide or halide with moments into a metal.", "The magnetic orders were compared without spin–orbit coupling, which is strong on Ru, and can change which is lowest.", "r²SCAN can give a metal moments that are too large, or that the real one lacks, and can choose the wrong order."], "caution": "The crystal's structure or ground state is in some doubt; see the notes after the results.", "values": {"sites": {"Ru": {"isomer_shift_mm_per_s": -0.28, "quadrupole_coupling_mm_per_s": 0.1, "Vzz_1e21_V_per_m2": 1.27, "asymmetry": 0, "Vzz_axis": "along c", "contact_hyperfine_field_T": null}}}, "structure": {"cell": {"a": 5.766, "c": 21.775}, "sites": [["Ba", "3a", 0, 0, 0], ["Ba", "6c", 0, 0, 0.2185], ["Ru", "6c", 0, 0, 0.383], ["Ir", "3b", 0, 0, 0.5], ["O", "9e", 0.5, 0, 0], ["O", "18h", 0.1564, 0.8436, 0.5593]], "relaxed_in": "r²SCAN", "starting_structure": "a calculated one, made by putting other elements into a structure from the Materials Project or the Crystallography Open Database and relaxing it with the learned potential PET-OMat"}, "ground_state": {"method": "r²SCAN", "program": "dft", "energy_above_hull_meV_per_atom": 0, "magnetic_order": "antiferromagnetic"}, "notes_on_the_results": {"notes": ["At Ru the calculation gives a contact hyperfine field of size 32.3 T.", "By Löwdin's projections, Ru's d orbitals hold 6.27 electrons, and dxy + dx²−y² − (dxz + dyz)/2 − dz² is +0.02, with z along the axis of Vzz. These counts move charge from anions to cations, so they compare only between sites with like neighbours, and to about 0.03 electron. A positive imbalance makes Vzz more positive, but uneven p orbitals, which aren't counted, often outweigh it.", "The remaining notes are on the crystal's structure and ground state.", "The Ru ions lie on a symmetry axis and, by a rough count from the net moment, may have their d level partly filled, and no run started from a Jahn–Teller distortion that alternates from ion to ion. So r²SCAN could have missed a gap that needs such a distortion, or an order of the orbitals or charges."]}, "run_times": {"this_property": ["r²SCAN single point with electric field gradients, 2 runs (30 atoms, spin-polarised): 42 s (147 k-points) and 2.0 min (338 k-points) on 16 vCPUs (AMD EPYC).", "r²SCAN single point (30 atoms, 392 k-points, spin-polarised): 1.9 min on 16 vCPUs (AMD EPYC).", "Together these used 74 vCPU-minutes."]}}